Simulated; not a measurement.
{"formula": "Sc5Pd6Ga", "space_group": "Immm", "property": "Bader charges", "method": {"name": "r²SCAN, with Bader's analysis of the density", "program": "our DFT code", "known_error": "In our tests on over 100 crystals, our DFT code's and VASP's mean charges of an element differed by 0.01 e in the median, and by about 0.3 e at most, in perchlorates, where our DFT code's match a calculation with all the electrons."}, "notes": ["Sites are numbered by element in the order of the structure's list, and are given only where an element's atoms differ by 0.05 e or more.", "A Bader charge is not an oxidation state: in a salt it's usually smaller, and in an alloy it also counts how the atoms share the space.", "Our own script averages the atoms' charges, and gives any maximum of the density on a bond between two like atoms of a non-metal or metalloid to those atoms.", "Electrons between the atoms, as in an electride, count as an atom's unless the density has a maximum there."], "structure": {"cell": {"a": 4.601, "b": 6.557, "c": 13.737}, "sites": [["Sc", "2a", 0, 0, 0], ["Sc", "4i", 0, 0, 0.3413], ["Sc", "4j", 0.5, 0, 0.1698], ["Pd", "4h", 0, 0.2603, 0.5], ["Pd", "8l", 0, 0.2511, 0.1661], ["Ga", "2d", 0.5, 0, 0.5]], "relaxed_in": "r²SCAN", "starting_structure": "a calculated one from the Alexandria database"}, "values": {"mean_charges_e": {"Sc": 1.61, "Pd": -1.36, "Ga": 0.11}, "charges_of_unlike_sites_e": {"Pd1": -1.27, "Pd2": -1.41}, "mean_basin_volumes_Å3": {"Sc": 10.6, "Pd": 23.0, "Ga": 16.2}}, "ground_state": {"method": "r²SCAN", "program": "our DFT code", "energy_above_hull_meV_per_atom": 36, "magnetic_order": "none"}, "run_times": {"this_property": ["Our DFT code, r²SCAN single point with Bader charges (12 atoms, 432 k-points): 16 s on 16 vCPUs (AMD EPYC)."]}}